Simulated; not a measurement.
{"formula": "Ca4LaO(BO3)3", "space_group": "Cm", "property": "relaxed structure and ground state", "method": {"name": "vdW-DF3-opt2", "program": "VASP 6.6.1", "in_general": "The crystal is relaxed with density functional theory in VASP, a plane-wave PAW code, using vdW-DF3-opt2, a nonlocal van der Waals functional, with spin. DFT starts from a learned potential's guess (PET-MAD or PET-OMat) where that lies near the starting structure, and from the starting structure too where the guess goes far. A few collinear magnetic orders are tried wherever a moment survives, and the relaxation keeps the starting symmetry unless such an order lowers it. All this is at 0 K, for perfectly ordered crystals, without zero-point energy, spin–orbit coupling or a Hubbard U. VASP gives the energies, forces and stresses, and our own optimiser moves the atoms and the cell, with the stress corrected for the finite cutoff."}, "values": {"volume_Å3_per_atom": 12.83, "density_g_per_cm3": 3.53, "formation_energy_eV_per_atom": -3.177, "band_gap_eV": 4.34, "least_direct_gap_eV": 4.34, "magnetic_order": "none"}, "structure": {"cell": {"a": 8.127, "b": 16.041, "c": 3.614, "beta": 101.32}, "sites": [["Ca", "4b", 0, 0.1142, 0], ["Ca", "4b", 0.1288, 0.318, 0.3367], ["La", "2a", 0.3535, 0, 0.6636], ["B", "2a", 0.7404, 0, 0.3755], ["B", "4b", 0.3137, 0.1955, 0.7583], ["O", "2a", 0.1725, 0, 0.0803], ["O", "2a", 0.5664, 0, 0.2744], ["O", "4b", 0.1595, 0.1687, 0.5584], ["O", "4b", 0.3236, 0.2704, 0.9497], ["O", "4b", 0.3256, 0.4248, 0.4253], ["O", "4b", 0.4569, 0.1479, 0.7613]], "relaxed_in": "vdW-DF3-opt2", "starting_structure": "a measured one from the Crystallography Open Database", "before_relaxation": {"space_group": "Cm", "cell": {"a": 8.183, "b": 16.11, "c": 3.623, "beta": 101.36}, "sites": [["Ca", "4b", 0, 0.1138, 0], ["Ca", "4b", 0.124, 0.32, 0.3307], ["La", "2a", 0.3505, 0, 0.6651], ["B", "2a", 0.7419, 0, 0.3761], ["B", "4b", 0.3127, 0.1954, 0.7531], ["O", "2a", 0.1752, 0, 0.0811], ["O", "2a", 0.5707, 0, 0.2791], ["O", "4b", 0.1591, 0.1699, 0.5582], ["O", "4b", 0.3238, 0.2703, 0.9421], ["O", "4b", 0.3274, 0.4256, 0.4252], ["O", "4b", 0.454, 0.1478, 0.7587]]}}, "measured": ["Measured at an unlisted temperature: a = 8.183 Å, b = 16.110 Å, c = 3.623 Å and β = 101.36° (Zhurnal Neorganicheskoi Khimii 48, 5, 2003; COD 1510887). The relaxed volume is 1.3% smaller. In the measured cell, the relaxed fractional coordinates put every atom within 0.05 Å of its measured place."], "notes_on_the_results": {"notes": ["Relaxed Ca₄LaO(BO₃)₃: space group Cm, 18 atoms in the primitive cell, 12.83 Å³ per atom, 3.53 g/cm³", "Neighbours: Ca1 has 6 O at 2.29 to 2.41 Å [CaO₆ octahedron, angles 80 to 100°]. Ca2 has 8 O (6 at 2.32 to 2.57 and 2 at 2.96 Å). La has 6 O at 2.30 to 2.52 Å [LaO₆ octahedron, angles 74 to 105°; 2 more O at 3.12 Å]. B1 and B2 have 3 O at 1.38 to 1.39 Å. O1 has 2 Ca at 2.29 Å and 2 La at 2.30 and 2.32 Å. O2 has 1 B at 1.39 Å and 2 La at 2.43 and 2.52 Å. O3 and O5 have 1 B at 1.38 to 1.39 Å and 3 Ca at 2.32 to 2.52 Å. O4 has 1 B at 1.38 Å and 4 Ca (3 at 2.33 to 2.57 and 1 at 2.96 Å). O6 has 1 B at 1.39 Å, 2 Ca at 2.33 Å and 1 La at 2.52 Å. The shortest Ca–B distance is 2.75 Å, Ca–Ca 3.57 Å, La–La 3.61 Å and Ca–La 3.80 Å.", "Formation energy: −3.177 eV per atom, from fcc Ca (space group Fm-3m), double hcp La (space group P6_3/mmc), α-rhombohedral B (space group R-3m) and O₂ molecules.", "Magnetism: no moments survive from a start with parallel spins.", "Band gap (vdW-DF3-opt2): 4.34 eV, direct, at Γ."]}, "run_times": {"this_calculation": ["VASP, vdW-DF3-opt2 single point, 2 runs (18 atoms): 58 s (20 k-points, spin-polarised, light settings) and 3.0 min (84 k-points) on 32 vCPUs.", "The learned potential PET-OMat, finite-difference Hessian to precondition DFT's relaxation (18 atoms): 13 s on 4 vCPUs (AMD EPYC).", "VASP, vdW-DF3-opt2 relaxation (18 atoms, 20 k-points, 3 steps): 2.4 min on 32 vCPUs (AMD EPYC).", "VASP, vdW-DF3-opt2 single point with band energies (18 atoms, 48 k-points, bands at 99 k-points): 3.9 min on 32 vCPUs (AMD EPYC).", "Together these used 5.5 vCPU-hours."]}}